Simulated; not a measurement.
{"formula": "Sr2PtAg2", "space_group": "Cmcm", "property": "Bader charges", "method": {"name": "r²SCAN, with Bader's analysis of the density", "program": "our DFT code", "known_error": "In our tests on over 100 crystals, our DFT code's and VASP's mean charges of an element differed by 0.01 e in the median, and by about 0.3 e at most, in perchlorates, where our DFT code's match a calculation with all the electrons."}, "notes": ["Sites are numbered by element in the order of the structure's list, and are given only where an element's atoms differ by 0.05 e or more.", "A Bader charge is not an oxidation state: in a salt it's usually smaller, and in an alloy it also counts how the atoms share the space.", "Our own script averages the atoms' charges, and gives any maximum of the density on a bond between two like atoms of a non-metal or metalloid to those atoms.", "Electrons between the atoms, as in an electride, count as an atom's unless the density has a maximum there.", "The values leave out spin–orbit coupling."], "values": {"mean_charges_e": {"Sr": 1.36, "Pt": -1.4, "Ag": -0.66}, "charges_of_unlike_sites_e": {"Ag1": -0.57, "Ag2": -0.76}, "mean_basin_volumes_Å3": {"Sr": 20.3, "Pt": 31.1, "Ag": 30.8}}, "structure": {"cell": {"a": 4.414, "b": 14.557, "c": 8.308}, "sites": [["Sr", "8f", 0, 0.1332, 0.0109], ["Pt", "4c", 0, 0.6978, 0.25], ["Ag", "4c", 0, 0.3145, 0.25], ["Ag", "4c", 0, 0.5072, 0.25]], "relaxed_in": "r²SCAN", "starting_structure": "a calculated one from the Alexandria database"}, "ground_state": {"method": "r²SCAN", "program": "our DFT code", "energy_above_hull_meV_per_atom": 47, "magnetic_order": "none"}, "run_times": {"this_property": ["Our DFT code, r²SCAN single point with Bader charges (10 atoms, 400 k-points): 12 s on 16 vCPUs (AMD EPYC)."]}}